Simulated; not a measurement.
{"formula": "BiScSe3", "space_group": "P2_1/m", "property": "relaxed structure and formation energy", "method": {"name": "r²SCAN+rVV10", "program": "dft", "known_error": "On compounds with a large volume per atom in our tests, it missed measured formation enthalpies by 0.06 eV per atom and volumes by 1.7% on average. Its competing phases and elements may have used any of our builds. Put on one zero, their energies agreed within 0.13 meV per atom in nine of ten, but about one magnetic run in fifty ended in another state."}, "notes": ["The values with spin–orbit coupling rest on a further run, with no atom moved. All the others leave it out. In our tests on four compounds of Pb, formation energies lay 0.12 eV per atom below measured enthalpies on average without the coupling, and 0.03 below with it.", "The hull is built from a list of measured and predicted phases of these elements, in the same method. Most of those were relaxed by a learned potential and then loosely by DFT, which in a few left the potential's cell as it was.", "In our tests the cohesive energies of 22 transition metals missed by 0.4 eV per atom on average, and a compound carries its elements' errors in proportion.", "Without spin–orbit coupling, which lowers free atoms of Tl, Pb, Bi and Po, the cohesive energy is too high.", "A label such as Se1 counts that element's sites, in the structure's order.", "Our list of phases has no other structure of this formula, so none was compared.", "Without spin–orbit coupling, the gap in r²SCAN+rVV10 of a compound of Pb, Bi or Po can be far wider than the real one, as it is in PbTe and Bi₂Te₃.", "With spin–orbit coupling a gap in r²SCAN+rVV10 is usually too narrow, so it needn't be nearer the real one than the gap without."], "structure": {"cell": {"a": 6.723, "b": 3.975, "c": 10.41, "beta": 100.09}, "sites": [["Bi", "2e", 0.1511, 0.25, 0.1483], ["Sc", "2e", 0.2656, 0.25, 0.5148], ["Se", "2e", 0.5364, 0.25, 0.3467], ["Se", "2e", 0.7367, 0.25, 1.0144], ["Se", "2e", 0.9466, 0.25, 0.6388]], "relaxed_in": "r²SCAN+rVV10", "before_relaxation": {"source": "a calculated one from the Alexandria database", "space_group": "P2_1/m", "cell": {"a": 6.767, "b": 4.017, "c": 10.922, "beta": 102.96}, "sites": [["Bi", "2e", 0.1324, 0.25, 0.1568], ["Sc", "2e", 0.2654, 0.25, 0.5131], ["Se", "2e", 0.5252, 0.25, 0.3521], ["Se", "2e", 0.7288, 0.25, 0.9837], ["Se", "2e", 0.9562, 0.25, 0.6348]]}}, "values": {"formation_energy_eV_per_atom": -1.173, "energy_above_hull_meV_per_atom": 35, "cohesive_energy_eV_per_atom": 4.15, "band_gap_eV": 1.16, "gap_is_direct": false, "least_direct_gap_eV": 1.44, "density_g_per_cm3": 5.95, "volume_Å3_per_atom": 27.39, "magnetic_order": "none", "formation_energy_with_spin_orbit_eV_per_atom": -1.118, "band_gap_with_spin_orbit_eV": 0.63, "least_direct_gap_with_spin_orbit_eV": 0.97, "dimensions_of_bonding": 3, "is_polar": false, "nearest_neighbours_Å": {"Sc–Se": 2.67, "Bi–Se": 2.8}, "neighbours": {"Bi": "6 Se at 2.80 to 3.13 Å [BiSe₆ octahedron, uneven bonds, angles 77 to 97°]", "Sc": "6 Se at 2.67 to 2.78 Å [ScSe₆ octahedron, angles 85 to 96°]", "Se1": "3 Sc (2 at 2.67 and 1 at 2.74 Å) and 1 Bi at 3.02 Å", "Se2": "3 Bi (2 at 2.80 and 1 at 2.89 Å)", "Se3": "3 Sc (1 at 2.69 and 2 at 2.78 Å) and 2 Bi at 3.13 Å"}, "shortest_distances_of_other_pairs_Å": {"Bi–Sc": 3.76, "Sc–Sc": 3.78, "Bi–Bi": 3.93}, "lowest_mixture_of_other_formulas": [{"formula": "Bi2Se3", "space_group": "R-3m", "share_of_atoms": 0.5, "formation_energy_eV_per_atom": -0.439, "structure_is_from": "the Materials Project"}, {"formula": "Sc2Se3", "space_group": "Fddd", "share_of_atoms": 0.5, "formation_energy_eV_per_atom": -1.976, "structure_is_from": "the Materials Project"}], "energy_above_that_mixture_meV_per_atom": 35}, "notes_on_the_results": {"notes": ["DFT reaches this structure both by itself and after a learned potential has taken the relaxation's first steps. No distortion of lower symmetry was looked for, except any that an order of spins or orbitals brings, so the crystal may be unstable against one.", "Through its 6 Se, Bi shares a face with 1 Sc, edges with 4 Bi, and corners with 6 Sc. Through its 6 Se, Sc shares a face with 1 Bi, edges with 6 Sc, and corners with 6 Bi.", "The formation energy is relative to rhombohedral Bi, hcp Sc (ferromagnetic in r²SCAN+rVV10, unlike the real metal; the moments lower that metal by about 40 meV per Sc atom) and trigonal Se.", "No moments survive from a start with parallel spins.", "The band gap is indirect, from a point near k = (0.13, 0.02, 0.46) to a point near k = (0.16, 0, −0.08). At their nearest, the two edges' k-points lie 0.29 Å⁻¹ apart. The least direct gap lies at Γ. Here k is in the reciprocal axes of the conventional cell."]}, "run_times": {"relaxation_and_ground_state": ["The learned potential PET-MAD, first guess at the structure, which DFT may not use (10 atoms): 8 s on 4 vCPUs (AMD EPYC).", "r²SCAN+rVV10 single point, 4 runs (10 atoms): from 5 s (24 k-points) to 29 s (150 k-points) on 4 vCPUs, summing to 58 s.", "r²SCAN+rVV10 relaxation, 2 runs (10 atoms): 12 s (36 k-points, 7 steps) and 20 s (24 k-points, 9 steps) on 4 vCPUs (AMD EPYC).", "r²SCAN+rVV10 single point with band energies, 4 runs (10 atoms, 36 k-points): from 6 s (bands at 10 k-points) to 36 s (bands at 84 k-points) on 4 vCPUs, summing to 75 s.", "r²SCAN+rVV10+SOC single point with band energies (10 atoms, 24 k-points, bands at 12 k-points): 20 s on 4 vCPUs (AMD EPYC 9R45).", "r²SCAN+rVV10+SOC single point with band energies (10 atoms, 24 k-points, with a search for the band edges over many further k-points): 9 s on 16 vCPUs (AMD EPYC).", "Together these used 15 vCPU-minutes."]}}